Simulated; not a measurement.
{"formula": "FeAgAl2", "space_group": "P4/mmm", "property": "relaxed structure and formation energy", "method": {"name": "r²SCAN", "program": "dft", "known_error": "On magnetic metals in our tests, it missed measured formation enthalpies by 0.08 eV per atom and volumes by 2% on average. Its competing phases and elements may have used any of our builds. Put on one zero, their energies agreed within 0.13 meV per atom in nine of ten, but about one magnetic run in fifty ended in another state."}, "notes": ["A learned potential took the relaxation's first steps, and DFT finished it. No distortion of lower symmetry was looked for, except any that an order of spins or orbitals brings, so the crystal may be unstable against one.", "The hull is built from a list of measured and predicted phases of these elements, in the same method. Most of those were relaxed by a learned potential and then loosely by DFT, which in a few left the potential's cell as it was.", "In our tests the cohesive energies of 22 transition metals missed by 0.4 eV per atom on average, and a compound carries its elements' errors in proportion.", "The states at the Fermi level are averaged over about 0.1 eV.", "The formation energy is relative to ferromagnetic bcc Fe, fcc Ag and fcc Al.", "Our list of phases has no other structure of this formula, so none was compared.", "r²SCAN puts the magnetic metals Cr, Fe and Co too low in energy beside many of their compounds, so one that has been made can seem unstable, most of all where that element is among its competing phases. In our tests, the formation energies of CoSb, Co₂P, Zr₂Co, HfCo₂, FeGe, FeSi and Cr₃Si lay about 0.1 to 0.2 eV per atom above measured ones, but those of Pt's alloys with Cr or Fe (CrPt₃, FePt, FePt₃ and Fe₃Pt) lay about as far below.", "r²SCAN can give a metal moments that are too large, or that the real one lacks, and can choose the wrong order."], "structure": {"cell": {"a": 2.963, "c": 6.375}, "sites": [["Fe", "1a", 0, 0, 0], ["Ag", "1b", 0, 0, 0.5], ["Al", "2h", 0.5, 0.5, 0.211]], "relaxed_in": "r²SCAN", "before_relaxation": {"source": "a calculated one from the Alexandria database", "space_group": "P4/mmm", "cell": {"a": 2.896, "c": 6.75}, "sites": [["Fe", "1a", 0, 0, 0], ["Ag", "1b", 0, 0, 0.5], ["Al", "2h", 0.5, 0.5, 0.202]]}}, "values": {"formation_energy_eV_per_atom": -0.151, "energy_above_hull_meV_per_atom": 41, "cohesive_energy_eV_per_atom": 3.83, "band_gap_eV": 0.0, "states_at_fermi_level_per_eV_per_atom": 0.3, "unenhanced_sommerfeld_coefficient_mJ_per_K2_per_mol_of_atoms": 0.71, "density_g_per_cm3": 6.46, "volume_Å3_per_atom": 13.99, "magnetic_order": "antiferromagnetic", "kind_of_order_is_decided_in_this_method": true, "net_moment_μB_per_formula_unit": 0.0, "dimensions_of_bonding": 3, "is_polar": false, "nearest_neighbours_Å": {"Fe–Al": 2.49, "Ag–Al": 2.79}, "neighbours": {"Fe": "8 Al at 2.49 Å [cube]", "Ag": "8 Al at 2.79 Å and 4 Ag at 2.96 Å", "Al": "4 Fe at 2.49 Å, 5 Al (1 at 2.69 and 4 at 2.96 Å) and 4 Ag at 2.79 Å"}, "shortest_distances_of_other_pairs_Å": {"Fe–Fe": 2.96, "Fe–Ag": 3.19}, "lowest_mixture_of_other_formulas": [{"formula": "FeAl2", "space_group": "I4/mmm", "share_of_atoms": 0.469, "formation_energy_eV_per_atom": -0.251, "structure_is_by_analogy": true}, {"formula": "Ag4Al", "space_group": "P2_13", "share_of_atoms": 0.312, "formation_energy_eV_per_atom": -0.062, "structure_is_by_analogy": true}, {"formula": "Fe3Al4", "space_group": "C2/m", "share_of_atoms": 0.219, "formation_energy_eV_per_atom": -0.251, "structure_is_by_analogy": true}], "energy_above_that_mixture_meV_per_atom": 41}, "run_times": {"relaxation_and_ground_state": ["The learned potential PET-OMat, first guess at the structure, which DFT may not use (4 atoms): 9 s on 4 vCPUs (AMD EPYC).", "r²SCAN single point, 27 runs: from 4 s (4 atoms, 784 k-points, light settings) to 24 s (8 atoms, 400 k-points, spin-polarised, light settings) on 4 vCPUs (AMD EPYC), summing to 4.9 min.", "r²SCAN single point (16 atoms, 192 k-points, spin-polarised, light settings): 18 s on 16 vCPUs (AMD EPYC).", "r²SCAN relaxation, 3 runs (4 atoms, 648 k-points): from 10 s (7 steps) to 14 s (spin-polarised, 6 steps) on 4 vCPUs (AMD EPYC), summing to 38 s.", "r²SCAN relaxation, 6 runs: from 7 s (8 atoms, 384 k-points, spin-polarised, 4 steps) to 10 s (8 atoms, 294 k-points, spin-polarised, 8 steps) on 16 vCPUs (AMD EPYC), summing to 52 s.", "r²SCAN single point with band energies (8 atoms, 810 k-points, bands at 186 k-points, spin-polarised): 12 s on 16 vCPUs (AMD EPYC).", "Together these used 45 vCPU-minutes."]}}